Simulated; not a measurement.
{"formula": "Ag(C4H4N2)(NO2)", "space_group": "C2/c", "property": "phonon spectrum", "method": {"name": "harmonic phonons by finite displacements in r²SCAN+rVV10", "program": "The DFT code for the forces and phonopy 4.13 for the interpolation, with our own scripts for the force constants and sums", "known_error": "In our tests of r²SCAN on insulators without moments, the highest optical frequency at Γ, without any longitudinal shift, was typically 1.3% from the measured one (91 crystals) and the entropy at 298 K 1.2% (62), with nine in ten within about 6 and 4%, but one soft polar mode was 30% too low."}, "notes": ["The force constants are from frozen waves at 6 distinct wavevectors, on a superlattice that is at least 12 Å across.", "The LO–TO splitting is from Born charges and ε∞ found by perturbation theory with r²SCAN.", "The sums over the modes are given whether or not the crystal survives to each temperature, and leave out anharmonicity and thermal expansion.", "An instability between the calculated wavevectors could be missed, as could a weak one to a uniform strain.", "The Debye temperature is that of a Debye spectrum with the same mean frequency, and can lie far from the usual one, which rests on the sound waves.", "The dispersion's lines are in the reciprocal axes of the conventional cell, and run from Γ up to the wave that doubles the primitive cell. A point with * is interpolated, which is least sure for the lowest branches, and can make a real mode imaginary. At ζ = 0 the longitudinal modes have their shift for that direction.", "Wavevectors q are in the reciprocal axes of the conventional cell.", "The remaining notes are on the crystal's structure and ground state.", "Another structure of this formula may hold other molecules, as an isomer does, and then isn't a form of the same compound.", "r²SCAN+rVV10 puts Cu's and Ag's filled d levels too high, so such a compound's gap is typically 0.6 to 1.1 eV too narrow, and can close."], "caution": "The crystal's structure or ground state is in some doubt; see the notes after the results.", "structure": {"cell": {"a": 12.072, "b": 7.891, "c": 6.026, "beta": 96.54}, "sites": [["Ag", "4e", 0, 0.035, 0.25], ["C", "8f", 0.1676, 0.335, 0.3814], ["C", "8f", 0.242, 0.0815, 0.5049], ["O", "8f", 0.0736, 0.2503, 0.8648], ["N", "4e", 0, 0.6651, 0.25], ["N", "8f", 0.1598, 0.1663, 0.3865], ["H", "8f", 0.101, 0.4051, 0.2865], ["H", "8f", 0.2359, 0.0554, 0.0088]], "relaxed_in": "r²SCAN+rVV10", "starting_structure": "a measured one from the Crystallography Open Database"}, "values": {"has_imaginary_modes": false, "highest_frequency_cm-1": 3195, "optical_frequencies_at_gamma_cm-1": [43, 65, 67, 69, 78, 78, 90, 95, 95, 98, 112, 114, 122, 123, 136, 144, 156, 157, 168, 175, 190, 199, 201, 212, 225, 301, 316, 371, 381, 441, 441, 649, 650, 708, 711, 772, 776, 831, 832, 842, 843, 946, 949, 1004, 1012, 1012, 1016, 1047, 1050, 1060, 1064, 1101, 1112, 1148, 1154, 1239, 1249, 1258, 1262, 1264, 1268, 1316, 1316, 1368, 1374, 1442, 1444, 1511, 1514, 1561, 1562, 1623, 1624, 3174, 3176, 3177, 3180, 3190, 3192, 3193, 3195], "frequencies_at_zone_boundary_cm-1": {"q = (1/2, 1/2, 0)": [21, 38, 42, 50, 62, 65, 71, 74, 77, 81, 86, 91, 107, 108, 113, 116, 120, 120, 151, 154, 169, 172, 193, 196, 200, 204, 213, 213, 307, 311, 375, 375, 441, 442, 650, 650, 708, 709, 774, 774, 831, 832, 842, 843, 948, 948, 1007, 1007, 1015, 1015, 1048, 1049, 1062, 1062, 1106, 1106, 1152, 1154, 1235, 1245, 1262, 1264, 1274, 1277, 1317, 1317, 1371, 1371, 1442, 1443, 1512, 1513, 1561, 1561, 1624, 1625, 3174, 3176, 3177, 3180, 3190, 3191, 3194, 3194], "q = (1, 0, 0)": [23, 40, 46, 59, 60, 62, 63, 73, 77, 85, 90, 95, 97, 98, 112, 119, 122, 135, 139, 162, 165, 174, 183, 194, 200, 200, 209, 221, 302, 314, 371, 382, 442, 444, 649, 651, 708, 711, 772, 776, 831, 833, 842, 844, 945, 949, 1004, 1011, 1012, 1017, 1048, 1050, 1061, 1064, 1100, 1111, 1150, 1153, 1244, 1251, 1259, 1262, 1263, 1287, 1317, 1317, 1367, 1375, 1441, 1445, 1510, 1516, 1560, 1563, 1623, 1625, 3175, 3176, 3178, 3180, 3190, 3192, 3193, 3195], "q = (0, 0, 1/2)": [31, 31, 55, 55, 68, 68, 85, 85, 89, 89, 94, 94, 105, 105, 109, 109, 125, 125, 151, 151, 170, 170, 178, 178, 202, 202, 213, 213, 313, 313, 377, 377, 443, 443, 650, 650, 709, 709, 774, 774, 833, 833, 843, 843, 948, 948, 1008, 1008, 1015, 1015, 1049, 1049, 1063, 1063, 1105, 1105, 1151, 1151, 1247, 1247, 1263, 1263, 1270, 1270, 1316, 1316, 1371, 1371, 1443, 1443, 1513, 1513, 1561, 1561, 1624, 1624, 3175, 3175, 3179, 3179, 3191, 3191, 3194, 3194], "q = (1, 0, 1/2)": [36, 36, 51, 51, 61, 61, 86, 86, 89, 89, 101, 101, 103, 103, 110, 110, 126, 126, 146, 146, 170, 170, 178, 178, 199, 199, 215, 215, 312, 312, 377, 377, 446, 446, 650, 650, 709, 709, 774, 774, 835, 835, 843, 843, 946, 946, 1007, 1007, 1014, 1014, 1049, 1049, 1062, 1062, 1107, 1107, 1151, 1151, 1244, 1244, 1263, 1263, 1268, 1268, 1316, 1316, 1371, 1371, 1443, 1443, 1513, 1513, 1562, 1562, 1624, 1624, 3175, 3175, 3179, 3179, 3191, 3191, 3194, 3194], "q = (1/2, 1/2, 1/2)": [38, 47, 51, 59, 65, 65, 71, 80, 86, 90, 91, 95, 103, 105, 107, 118, 129, 138, 140, 153, 162, 176, 185, 193, 193, 199, 204, 223, 311, 314, 374, 375, 441, 446, 649, 650, 706, 710, 774, 775, 830, 832, 842, 842, 949, 952, 1009, 1010, 1013, 1014, 1048, 1050, 1061, 1063, 1102, 1110, 1150, 1155, 1227, 1255, 1262, 1263, 1268, 1280, 1316, 1317, 1368, 1375, 1440, 1443, 1510, 1515, 1560, 1562, 1623, 1625, 3175, 3175, 3178, 3179, 3191, 3191, 3193, 3194]}, "dispersion_cm-1": {"(ζ, 0, 0)": {"ζ = 0": [0, 0, 0, 43, 65, 67, 69, 78, 86, 90, 95, 96, 98, 113, 119, 123, 123, 136, 144, 156, 157, 168, 175, 190, 199, 201, 212, 226, 302, 316, 371, 381, 441, 444, 649, 650, 708, 711, 772, 776, 832, 832, 842, 843, 946, 949, 1004, 1012, 1012, 1016, 1047, 1050, 1061, 1063, 1102, 1112, 1150, 1154, 1239, 1249, 1262, 1263, 1268, 1285, 1316, 1316, 1368, 1374, 1443, 1444, 1511, 1514, 1561, 1562, 1623, 1624, 3175, 3176, 3177, 3180, 3190, 3192, 3193, 3195], "ζ = 1/2*": [18, 26, 40, 47, 65, 68, 68, 78, 82, 87, 91, 92, 105, 110, 113, 115, 118, 128, 146, 159, 162, 169, 174, 199, 200, 208, 213, 214, 302, 315, 371, 381, 443, 443, 650, 650, 709, 709, 772, 776, 831, 833, 842, 843, 946, 949, 1004, 1011, 1012, 1016, 1049, 1049, 1062, 1063, 1106, 1106, 1151, 1152, 1244, 1247, 1262, 1263, 1264, 1286, 1317, 1317, 1370, 1371, 1442, 1444, 1512, 1514, 1561, 1562, 1623, 1624, 3175, 3176, 3178, 3180, 3190, 3192, 3193, 3195], "ζ = 1": [23, 40, 46, 59, 60, 62, 63, 73, 77, 85, 90, 95, 97, 98, 112, 119, 122, 135, 139, 162, 165, 174, 183, 194, 200, 200, 209, 221, 302, 314, 371, 382, 442, 444, 649, 651, 708, 711, 772, 776, 831, 833, 842, 844, 945, 949, 1004, 1011, 1012, 1017, 1048, 1050, 1061, 1064, 1100, 1111, 1150, 1153, 1244, 1251, 1259, 1262, 1263, 1287, 1317, 1317, 1367, 1375, 1441, 1445, 1510, 1516, 1560, 1563, 1623, 1625, 3175, 3176, 3178, 3180, 3190, 3192, 3193, 3195]}, "(0, ζ, 0)": {"ζ = 0": [0, 0, 0, 43, 65, 67, 69, 78, 78, 90, 95, 95, 98, 113, 114, 122, 123, 136, 144, 156, 157, 168, 175, 190, 199, 212, 217, 225, 301, 316, 371, 381, 441, 441, 649, 650, 708, 711, 772, 776, 831, 833, 842, 843, 946, 949, 1004, 1012, 1012, 1016, 1047, 1050, 1060, 1064, 1101, 1113, 1148, 1155, 1239, 1249, 1258, 1264, 1264, 1268, 1316, 1316, 1368, 1374, 1442, 1450, 1511, 1515, 1561, 1562, 1623, 1624, 3174, 3176, 3177, 3180, 3190, 3192, 3193, 3195], "ζ = 1/2*": [20, 35, 42, 57, 63, 66, 68, 70, 74, 80, 86, 94, 97, 105, 114, 116, 122, 138, 141, 158, 166, 178, 191, 194, 198, 200, 207, 223, 307, 311, 375, 375, 441, 443, 649, 651, 706, 710, 774, 774, 831, 831, 842, 843, 948, 949, 1007, 1008, 1014, 1015, 1047, 1050, 1061, 1064, 1102, 1110, 1150, 1156, 1227, 1255, 1261, 1264, 1270, 1277, 1316, 1318, 1368, 1374, 1440, 1445, 1510, 1515, 1560, 1562, 1623, 1625, 3174, 3176, 3177, 3180, 3190, 3191, 3194, 3194], "ζ = 1": [23, 40, 46, 59, 60, 62, 63, 73, 77, 85, 90, 95, 97, 98, 112, 119, 122, 135, 139, 162, 165, 174, 183, 194, 200, 200, 209, 221, 302, 314, 371, 382, 442, 444, 649, 651, 708, 711, 772, 776, 831, 833, 842, 844, 945, 949, 1004, 1011, 1012, 1017, 1048, 1050, 1061, 1064, 1100, 1111, 1150, 1153, 1244, 1251, 1259, 1262, 1263, 1287, 1317, 1317, 1367, 1375, 1441, 1445, 1510, 1516, 1560, 1563, 1623, 1625, 3175, 3176, 3178, 3180, 3190, 3192, 3193, 3195]}, "(0, 0, ζ)": {"ζ = 0": [0, 0, 0, 55, 65, 67, 69, 78, 81, 90, 95, 95, 98, 113, 114, 123, 129, 136, 144, 156, 157, 168, 175, 190, 199, 201, 212, 225, 306, 316, 371, 381, 441, 445, 649, 650, 708, 711, 772, 776, 832, 835, 842, 843, 946, 949, 1004, 1012, 1012, 1016, 1047, 1050, 1061, 1063, 1102, 1112, 1149, 1154, 1239, 1249, 1262, 1263, 1268, 1282, 1316, 1316, 1368, 1374, 1442, 1444, 1511, 1514, 1561, 1562, 1623, 1624, 3174, 3176, 3177, 3180, 3190, 3192, 3193, 3195], "ζ = 1/4*": [17, 28, 40, 62, 63, 69, 75, 78, 81, 89, 90, 99, 104, 106, 109, 124, 125, 137, 146, 153, 158, 167, 174, 194, 200, 202, 207, 222, 309, 316, 373, 380, 442, 444, 650, 650, 708, 710, 773, 776, 832, 834, 842, 843, 947, 949, 1005, 1011, 1013, 1016, 1048, 1050, 1061, 1063, 1102, 1110, 1150, 1153, 1243, 1248, 1262, 1263, 1268, 1278, 1316, 1316, 1369, 1373, 1443, 1443, 1512, 1514, 1561, 1562, 1623, 1624, 3175, 3176, 3178, 3180, 3190, 3192, 3193, 3195], "ζ = 1/2": [31, 31, 55, 55, 68, 68, 85, 85, 89, 89, 94, 94, 105, 105, 109, 109, 125, 125, 151, 151, 170, 170, 178, 178, 202, 202, 213, 213, 313, 313, 377, 377, 443, 443, 650, 650, 709, 709, 774, 774, 833, 833, 843, 843, 948, 948, 1008, 1008, 1015, 1015, 1049, 1049, 1063, 1063, 1105, 1105, 1151, 1151, 1247, 1247, 1263, 1263, 1270, 1270, 1316, 1316, 1371, 1371, 1443, 1443, 1513, 1513, 1561, 1561, 1624, 1624, 3175, 3175, 3179, 3179, 3191, 3191, 3194, 3194]}}, "density_of_states": {"bin_width_cm-1": 200, "percent_of_modes": [30, 8, 2, 7, 7, 14, 12, 7, 2, 0, 0, 0, 0, 0, 0, 10]}, "mean_frequency_cm-1": 935, "mean_frequency_by_element_cm-1": {"Ag": 87, "C": 855, "O": 393, "N": 686, "H": 1686}, "debye_temperature_of_the_mean_frequency_K": 1794, "widest_gap_cm-1": 1549, "branch_groups": [{"branches": 28, "range_cm-1": [0, 226], "kinetic_energy_percent": {"O": 28, "C": 25, "N": 22, "Ag": 21}}, {"branches": 2, "range_cm-1": [301, 316], "kinetic_energy_percent": {"N": 58, "O": 41}}, {"branches": 2, "range_cm-1": [371, 382], "kinetic_energy_percent": {"C": 63, "H": 35}}, {"branches": 2, "range_cm-1": [440, 451], "kinetic_energy_percent": {"N": 65, "C": 29}}, {"branches": 2, "range_cm-1": [649, 651], "kinetic_energy_percent": {"N": 61, "C": 34}}, {"branches": 2, "range_cm-1": [706, 711], "kinetic_energy_percent": {"C": 85}}, {"branches": 2, "range_cm-1": [772, 776], "kinetic_energy_percent": {"C": 49, "N": 35, "H": 16}}, {"branches": 4, "range_cm-1": [830, 844], "kinetic_energy_percent": {"H": 45, "O": 40, "N": 11}}, {"branches": 2, "range_cm-1": [945, 952], "kinetic_energy_percent": {"H": 79, "C": 20}}, {"branches": 4, "range_cm-1": [1004, 1017], "kinetic_energy_percent": {"H": 71, "C": 29}}, {"branches": 2, "range_cm-1": [1047, 1051], "kinetic_energy_percent": {"C": 62, "N": 28}}, {"branches": 2, "range_cm-1": [1060, 1064], "kinetic_energy_percent": {"N": 53, "C": 36, "H": 11}}, {"branches": 2, "range_cm-1": [1100, 1113], "kinetic_energy_percent": {"H": 52, "C": 36, "N": 11}}, {"branches": 2, "range_cm-1": [1148, 1156], "kinetic_energy_percent": {"C": 50, "H": 46}}, {"branches": 6, "range_cm-1": [1227, 1297], "kinetic_energy_percent": {"N": 35, "H": 27, "C": 26, "O": 12}}, {"branches": 2, "range_cm-1": [1316, 1318], "kinetic_energy_percent": {"N": 51, "O": 49}}, {"branches": 2, "range_cm-1": [1367, 1375], "kinetic_energy_percent": {"H": 81, "N": 16}}, {"branches": 2, "range_cm-1": [1440, 1450], "kinetic_energy_percent": {"H": 50, "C": 37, "N": 13}}, {"branches": 2, "range_cm-1": [1510, 1516], "kinetic_energy_percent": {"H": 48, "C": 43}}, {"branches": 2, "range_cm-1": [1560, 1563], "kinetic_energy_percent": {"C": 52, "N": 43}}, {"branches": 2, "range_cm-1": [1623, 1625], "kinetic_energy_percent": {"C": 76, "H": 15}}, {"branches": 4, "range_cm-1": [3174, 3180], "kinetic_energy_percent": {"H": 92}}, {"branches": 4, "range_cm-1": [3190, 3195], "kinetic_energy_percent": {"H": 91}}], "zero_point_energy_meV_per_atom": 174.0, "vibrational_free_energy_meV_per_atom": {"50 K": 174, "100 K": 171, "200 K": 162, "298 K": 148, "600 K": 82, "1000 K": -45}, "vibrational_entropy_J_per_K_mol_atoms": {"50 K": 2.4, "100 K": 6.1, "200 K": 11.6, "298 K": 15.7, "600 K": 25.7, "1000 K": 35.3}, "isochoric_heat_capacity_J_per_K_mol_atoms": {"50 K": 3.9, "100 K": 6.7, "200 K": 9.3, "298 K": 11.5, "600 K": 17.0, "1000 K": 20.5}, "isochoric_specific_heat_at_298_K_J_per_g_K": 0.688, "mean_on_site_force_constant_N_per_m": {"Ag": 74, "C": 820, "O": 332, "N": 609, "H": 233}, "rms_displacement_along_one_axis_at_298_K_Å": {"Ag": 0.178, "C": 0.16, "O": 0.214, "N": 0.171, "H": 0.22}, "rms_displacement_along_one_axis_at_0_K_Å": {"Ag": 0.053, "C": 0.069, "O": 0.089, "N": 0.072, "H": 0.138}, "rms_displacement_by_axis_at_298_K_Å": {"Ag": {"a": 0.169, "b": 0.164, "c": 0.203}, "C": {"a": 0.164, "b": 0.15, "c": 0.17}, "O": {"a": 0.216, "b": 0.213, "c": 0.216}, "N": {"a": 0.179, "b": 0.154, "c": 0.181}, "H": {"a": 0.227, "b": 0.182, "c": 0.254}}}, "ground_state": {"method": "r²SCAN+rVV10", "program": "dft", "energy_above_hull_meV_per_atom": 469, "magnetic_order": "none"}, "notes_on_the_results": {"notes": ["The optical frequencies at Γ are without the shift of the longitudinal modes, which takes none above the highest.", "The zone's boundary is listed only where a wave doubles the cell. The softest mode there has 86% of its kinetic energy on Ag, and moves the atoms mostly along c. Ag moves furthest.", "The remaining notes are on the crystal's structure and ground state.", "Its volume ends 7% smaller than in the measured structure from which it began.", "Another structure of this formula, a measured one (COD 7201960) in space group Pca2_1, lies 219 meV per atom below the crystal."]}, "run_times": {"this_property": ["r²SCAN+rVV10 single point, 193 runs: from 11 s (28 atoms, 96 k-points) to 39 s (56 atoms, 48 k-points) on 16 vCPUs, summing to 80 min.", "r²SCAN DFPT permittivity and Born charges with their ground state (28 atoms, 60 k-points, further k-points of its own for the field's response): 37 s on 16 vCPUs (AMD EPYC).", "phonopy, phonon spectrum and thermal properties from given force constants (28 atoms): 8 s on 4 vCPUs (AMD EPYC).", "phonopy, phonon density of states from given force constants (28 atoms): 5 s on 4 vCPUs (AMD EPYC).", "phonopy, phonon dispersion from given force constants (28 atoms): 2 s on 4 vCPUs (AMD EPYC).", "Together these used 21 vCPU-hours."]}}